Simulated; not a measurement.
{"formula": "Ta3GeN", "space_group": "Cmcm", "property": "relaxed structure and formation energy", "method": {"name": "r²SCAN", "program": "dft", "known_error": "On compounds other than oxides and halides in our tests, it missed measured formation enthalpies by 0.06 eV per atom and volumes by 1.6% on average. Its competing phases and elements may have used one too. Put on one zero, their energies agreed within 0.13 meV per atom in nine of ten, but about one magnetic run in fifty ended in another state."}, "notes": ["A learned potential took the relaxation's first steps, and DFT finished it. No distortion of lower symmetry was looked for, except any that an order of spins or orbitals brings, so the crystal may be unstable against one.", "The values with spin–orbit coupling rest on a further run, with no atom moved. All the others leave it out.", "The hull is built from a list of measured and predicted phases of these elements, in the same method. Most of those were relaxed by a learned potential and then loosely by DFT, which in a few left the potential's cell as it was.", "In our tests the cohesive energies of 22 transition metals missed by 0.4 eV per atom on average, and a compound carries its elements' errors in proportion.", "The states at the Fermi level are averaged over about 0.1 eV.", "A label such as Ta1 counts that element's sites, in the structure's order.", "The formation energy is relative to bcc Ta, diamond Ge and N₂ molecules.", "Our list of phases has no other structure of this formula, so none was compared."], "values": {"formation_energy_eV_per_atom": -0.703, "energy_above_hull_meV_per_atom": 90, "cohesive_energy_eV_per_atom": 7.21, "band_gap_eV": 0.0, "states_at_fermi_level_per_eV_per_atom": 0.35, "unenhanced_sommerfeld_coefficient_mJ_per_K2_per_mol_of_atoms": 0.84, "density_g_per_cm3": 14.66, "volume_Å3_per_atom": 14.26, "magnetic_order": "none", "formation_energy_with_spin_orbit_eV_per_atom": -0.703, "band_gap_with_spin_orbit_eV": 0.0, "states_at_fermi_level_with_spin_orbit_per_eV_per_atom": 0.36, "dimensions_of_bonding": 3, "is_polar": false, "nearest_neighbours_Å": {"Ta–N": 2.11, "Ta–Ge": 2.63}, "neighbours": {"Ta1": "2 N at 2.11 Å (151° apart), 3 Ge (2 at 2.63 and 1 at 3.20 Å) and 10 Ta (4 at 3.04, 4 at 3.09 and 2 at 3.33 Å)", "Ta2": "2 N at 2.22 Å (97° apart), 3 Ge (2 at 2.65 and 1 at 2.71 Å) and 10 Ta at 2.94 to 3.33 Å", "Ge": "9 Ta (8 at 2.63 to 2.71 and 1 at 3.20 Å)", "N": "6 Ta (2 at 2.11 and 4 at 2.22 Å) [NTa₆ octahedron, angles 83 to 97°]"}, "shortest_distances_of_other_pairs_Å": {"Ge–Ge": 3.33}, "lowest_mixture_of_other_formulas": [{"formula": "Ta5Ge3", "space_group": "I4/mcm", "share_of_atoms": 0.533, "formation_energy_eV_per_atom": -0.418, "structure_is_from": "our own calculations"}, {"formula": "TaN", "space_group": "P-62m", "share_of_atoms": 0.267, "formation_energy_eV_per_atom": -1.359, "structure_is_from": "the Materials Project"}, {"formula": "Ta2N", "space_group": "P-31m", "share_of_atoms": 0.2, "formation_energy_eV_per_atom": -1.035, "structure_is_from": "the Materials Project"}], "energy_above_that_mixture_meV_per_atom": 90}, "structure": {"cell": {"a": 3.335, "b": 10.464, "c": 8.175}, "sites": [["Ta", "4c", 0, 0.051, 0.25], ["Ta", "8f", 0, 0.365, 0.0499], ["Ge", "4c", 0, 0.7454, 0.25], ["N", "4a", 0, 0, 0]], "relaxed_in": "r²SCAN", "before_relaxation": {"source": "a calculated one from the Alexandria database", "space_group": "Cmcm", "cell": {"a": 3.352, "b": 10.553, "c": 8.231}, "sites": [["Ta", "4c", 0, 0.0496, 0.25], ["Ta", "8f", 0, 0.3659, 0.0501], ["Ge", "4c", 0, 0.7448, 0.25], ["N", "4a", 0, 0, 0]]}}, "notes_on_the_results": {"notes": ["The relaxed crystal is itself among the listed phases, one built by analogy with a form of V₃GeN.", "No lower state came from starting with parallel spins."]}, "run_times": {"relaxation_and_ground_state": ["The learned potential PET-MAD, first guess at the structure, which DFT may not use (10 atoms): 11 s on 4 vCPUs (Intel Xeon).", "r²SCAN single point, 5 runs (10 atoms): from 10 s (288 k-points, light settings) to 21 s (600 k-points) on 4 vCPUs (AMD EPYC), summing to 78 s.", "r²SCAN relaxation, 2 runs (10 atoms): 12 s (288 k-points, 8 steps) and 15 s (600 k-points, 5 steps) on 16 vCPUs (AMD EPYC).", "r²SCAN single point with band energies (10 atoms, 324 k-points, bands at 274 k-points): 18 s on 16 vCPUs (AMD EPYC).", "r²SCAN single point with density of states (10 atoms, 144 k-points, 1,152-point k-mesh for the density of states): 8 s on 16 vCPUs (AMD EPYC).", "r²SCAN+SOC single point with density of states (10 atoms, 144 k-points, 1,152-point k-mesh for the density of states): 25 s on 16 vCPUs (Intel Xeon).", "Together these used 27 vCPU-minutes."]}}